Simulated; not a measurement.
{"subject": "A step of wet etching: the Si–N bond of Si(CH₃)₂(NH₂)–NHSiH₃, attacked in water by HO₂⁻, keeping its O–O bond, with 3 further water molecules", "context": "The cluster is a free molecule that stands for one site of SiCN, with no lattice to hold it. The etchant is met in the SC-1 clean. Clusters and etchants are crossed systematically, so this needn't be a workable etch, and one step's rate isn't a film's etch rate.", "cluster_smiles": "C[Si:1](C)(N)[NH:2][SiH3]", "etchant_smiles": "[O-:3]O", "numbered_atoms": "1 is the centre, 2 leaves it, and 3 or an atom like it attacks. Protons on N, O, S and halogens are free to move, so the names are of the starting forms.", "total_charge": -1, "method": {"search": "A learned potential (OrbMol-v2), with a correction for the solvent that we fitted to DFT, searched at random for the complexes, intermediates and saddles, with protons passing directly or by way of the other molecules. It kept only paths on which the named etchant breaks the named bond, though a water may bind the centre too, and which leave the cluster's other bonds whole. So an attack by another of the molecules, on another bond or on a capping group may be faster. Most of that search ran on a quicker network that we taught to copy the potential, which then refined the lowest. All structures are closed shells, so no path by way of radicals, or of the solid's own electrons and holes, was searched.", "structures_and_vibrations": "B3LYP-D4 in PySCF, in a C-PCM continuum of water with SMD's radii (but at least 2 Å for metals), then converged the lowest candidates, followed each saddle downhill to both its ends by relaxations in short steps, and gave the vibrations, by differences of its forces. Its basis is def2-SVP on H to F, and def2-TZVP on heavier atoms without the main groups' f functions, with diffuse functions on N, chalcogens and halogens. Every structure, vibration and energy here is from DFT or beyond. ", "energies": "Final energies are single points by PySCF, in the def2-TZVPD basis with density fitting, in SMD's continuum of water at 25 °C, with SMD18's radii for Br and I and at least 2 Å for each metal. Elements past Kr have def2's scalar-relativistic core potentials, and there is no other relativity, no spin–orbit coupling and no counterpoise correction. The second continuum is C-PCM, with 1.2 times the van der Waals radii (1.32 Å for H, and at least 2.4 Å for metals) and no surface tensions. The values in a vacuum are on the same structures. There most ions with two or more negative charges don't bind their last electrons, which only the basis holds in. CCSD(T) is a composite estimate of its basis limit in a vacuum, with ωB97M-V's solvation energy added: Hartree–Fock in quadruple zeta, MP2's correlation extrapolated from triple and quadruple zeta (both by PySCF), and Psi4's DLPNO-CCSD(T) less its local MP2 in triple zeta, with its normal cut-offs, but for a tight one on pairs and looser ones on triples. The bases are jun-cc-pV(n+d)Z for H, B to F and Al to Cl, cc-pwCVnZ for the d block, and aug-cc-pwCVnZ less its highest diffuse shell for the heavier p block, with core potentials from Cu on. The d block's outer cores and the heavier p block's d shells are correlated, and other cores are frozen. On 14 small reactions of ours, the local approximation was 0.014 eV (0.6% of their mean size) from canonical CCSD(T) on average, and at most 0.04 eV (3%), and bound every complex a little too weakly.", "charges_and_bond_orders": "Charges, Wiberg's bond orders (both in intrinsic atomic orbitals) and frontier levels are ωB97M-V's in SMD. Atoms are numbered by their lines in that point's own structure, and angles are in degrees.", "free_energies": "A free energy adds to each method's energy the zero-point and thermal terms of a rigid rotor and harmonic oscillator, with Grimme's free-rotor entropy for soft modes, at 1 mol/L. Each state is the lowest arrangement that was found for it, with no symmetry number or entropy of conformers, so values are for one bond. Changes of conformer and of hydrogen bonds, the moves of protons away from an intermediate's centre or within the reactants' and products' complexes, and a metal's uptake of water are all taken to be fast.", "barriers_and_rates": "The barrier is the largest rise in free energy along the path, from the separate reactants, their complex, or any intermediate that is reached before that rise's top. B3LYP-D4, with estimated thermal terms, judges which minima off the path are so reached. But where such a minimum seemed deep enough to raise the barrier, and its way in lay within about 30 kJ/mol of that top, ωB97M-V at 25 °C settles it for all methods. Every method's barrier is along the path that is lowest by ωB97M-V, which needn't be its own lowest. Rates are Eyring's, with no tunnelling or recrossing. The continuum is that of pure water at 25 °C at every temperature, which is a rough stand-in for a hot or concentrated bath, and its own entropy is counted in the energy. Bringing molecules together costs a gas's entropy here, so a barrier from the separate reactants probably grows too fast with temperature, by roughly 15 kJ/mol in 100 K, and these rates give no reliable activation energy."}, "known_errors": "These calculations missed their check against measurements, in every method. On 31 measured rates of molecules in water, ωB97M-V's barriers are 13 kJ/mol (17%) off on average, which is over a hundredfold in rate. It orders 49 of 53 clearly different pairs of molecules' rates rightly, but its differences are about as far off as the measured ones are large. Against 19 etch rates of Si, Ge and their compounds, each taken as one site's barrier, it's 27 kJ/mol (30%) off, and orders only 16 of 21 clear pairs rightly, so it doesn't predict selectivities. Its 22 activation energies are 30 kJ/mol (51%) too low on average. No molecule tested an oxidation, fluoride's attack on Si, or any bond of Si or Ge but Si–O, and nothing tested HfO₂, ZrO₂, a low-k film or any III–V compound but AlN. For Si–N bonds, ωB97M-V's barriers are 38 kJ/mol (40%) too low on average against six etch rates of silicon nitride, and they wrongly make it faster than silica in dilute HF. In our own tests, three new searches in place of the one, with an earlier and less thorough way of following them up, moved 102 barriers by 4 kJ/mol (6%) on average, 13 of them by over 10, and by at most 26. Converging and vibrating the structures again in a triple-zeta basis on every atom moved 21 smaller cases' barriers by 1.2 kJ/mol (1.4%) on average, and by at most 4. The forces leave out the grid's response. Adding it, on a finer grid, moved 34 structures' free energies by 0.3 kJ/mol on average (0.4% of a typical barrier), and by at most 3.", "separate_reactants": {"about": "The zero of every level is the cluster alone at 1 mol/L, and the etchant together with its waters at 1 mol/L, each in the continuum. The etchant's waters are arranged as in a further search, for forms with fewer hydrogen bonds, whose softer vibrations lower the free energy. ", "cluster": {"centre": "Si2", "centre's_charge": 1.62, "centre's_neighbours": [{"atoms": "Si2–N5", "group": "NH(Si), which leaves", "length_ang": 1.748, "bond_order": 0.73, "charge": -1.2, "hydrogen_bonds_accepted": 0}, {"atoms": "Si2–C1", "group": "CH₃", "length_ang": 1.865, "bond_order": 0.81, "charge": -0.91, "angle_from_the_leaving_atom": 110}, {"atoms": "Si2–C3", "group": "CH₃", "length_ang": 1.864, "bond_order": 0.81, "charge": -0.91, "angle_from_the_leaving_atom": 109}, {"atoms": "Si2–N4", "group": "NH₂", "length_ang": 1.728, "bond_order": 0.83, "charge": -1.04, "hydrogen_bonds_accepted": 0, "angle_from_the_leaving_atom": 109}], "highest_filled_eV": -9.219, "lowest_empty_eV": 0.959, "imaginary_modes_counted_as_real_per_cm": ["16i"]}, "etchant_with_its_waters": {"molecules": "HO₂⁻ + 3 H₂O", "highest_filled_eV": -8.871, "imaginary_modes_counted_as_real_per_cm": ["54i"]}}, "mechanism": "associative: the centre takes a new group, and the bond breaks afterwards", "lowest_path_found": [{"point": "the reactants' complex", "molecules": "Si₂C₂H₁₂N₂ + HO₂⁻ + 3 H₂O", "free_energy_at_25_C_kJ_per_mol": {"ωB97M-V": 26.7, "PBE0-D3(BJ)": 21.0, "r²SCAN-D4": 18.6, "LC-ωPBE-D3(BJ)": 28.0, "ωB97M-V in C-PCM": 32.7}, "energy_without_thermal_terms_by_ωB97M-V_kJ_per_mol": -43.0, "centre": "Si2", "centre's_charge": 1.6, "centre's_neighbours": [{"atoms": "Si2–N5", "group": "NH(Si), which leaves", "length_ang": 1.741, "bond_order": 0.78, "charge": -1.18, "hydrogen_bonds_accepted": 1}, {"atoms": "Si2–C1", "group": "CH₃", "length_ang": 1.862, "bond_order": 0.82, "charge": -0.91, "angle_from_the_leaving_atom": 112}, {"atoms": "Si2–C3", "group": "CH₃", "length_ang": 1.866, "bond_order": 0.82, "charge": -0.92, "angle_from_the_leaving_atom": 108}, {"atoms": "Si2–N4", "group": "NH₂", "length_ang": 1.753, "bond_order": 0.77, "charge": -1.0, "hydrogen_bonds_accepted": 1, "angle_from_the_leaving_atom": 107}], "imaginary_modes_counted_as_real_per_cm": ["4i"]}, {"point": "saddle 1", "what": "Between the two ends of its descents, Si2–O7 forms.", "unstable_mode_per_cm": "103i", "that_mode_mostly_changes": ["Si2–O7"], "free_energy_at_25_C_kJ_per_mol": {"ωB97M-V": 76.3, "PBE0-D3(BJ)": 79.1, "r²SCAN-D4": 73.2, "LC-ωPBE-D3(BJ)": 85.2, "ωB97M-V in C-PCM": 83.9}, "energy_without_thermal_terms_by_ωB97M-V_kJ_per_mol": -9.7, "centre": "Si2", "centre's_charge": 1.56, "centre's_neighbours": [{"atoms": "Si2–N5", "group": "NH(Si), which leaves", "length_ang": 1.819, "bond_order": 0.65, "charge": -1.16, "hydrogen_bonds_accepted": 1}, {"atoms": "Si2–C1", "group": "CH₃", "length_ang": 1.873, "bond_order": 0.83, "charge": -0.89, "angle_from_the_leaving_atom": 98}, {"atoms": "Si2–C3", "group": "CH₃", "length_ang": 1.877, "bond_order": 0.81, "charge": -0.89, "angle_from_the_leaving_atom": 103}, {"atoms": "Si2–N4", "group": "NH₂", "length_ang": 1.759, "bond_order": 0.77, "charge": -0.97, "hydrogen_bonds_accepted": 1, "angle_from_the_leaving_atom": 97}, {"atoms": "Si2–O7", "group": "O(O)", "length_ang": 2.426, "bond_order": 0.18, "charge": -0.62, "hydrogen_bonds_accepted": 1, "angle_from_the_leaving_atom": 172}]}, {"point": "intermediate 1", "what": "an adduct", "molecules": "Si₂C₂H₁₃N₂O₂⁻ + 3 H₂O", "free_energy_at_25_C_kJ_per_mol": {"ωB97M-V": 65.1, "PBE0-D3(BJ)": 67.5, "r²SCAN-D4": 60.2, "LC-ωPBE-D3(BJ)": 74.2, "ωB97M-V in C-PCM": 67.9}, "energy_without_thermal_terms_by_ωB97M-V_kJ_per_mol": -22.3, "centre": "Si2", "centre's_charge": 1.55, "centre's_neighbours": [{"atoms": "Si2–N5", "group": "NH(Si), which leaves", "length_ang": 1.892, "bond_order": 0.56, "charge": -1.16, "hydrogen_bonds_accepted": 1}, {"atoms": "Si2–C1", "group": "CH₃", "length_ang": 1.895, "bond_order": 0.79, "charge": -0.89, "angle_from_the_leaving_atom": 92}, {"atoms": "Si2–C3", "group": "CH₃", "length_ang": 1.893, "bond_order": 0.79, "charge": -0.89, "angle_from_the_leaving_atom": 97}, {"atoms": "Si2–N4", "group": "NH₂", "length_ang": 1.776, "bond_order": 0.74, "charge": -0.96, "hydrogen_bonds_accepted": 1, "angle_from_the_leaving_atom": 92}, {"atoms": "Si2–O7", "group": "O(O)", "length_ang": 1.995, "bond_order": 0.37, "charge": -0.56, "hydrogen_bonds_accepted": 1, "angle_from_the_leaving_atom": 172}]}, {"point": "saddle 2", "what": "Between the two ends of its descents, Si2–N5 breaks and H28 moves from O10 to N5.", "unstable_mode_per_cm": "958i", "that_mode_mostly_changes": ["O10–H28", "N5–H28"], "free_energy_at_25_C_kJ_per_mol": {"ωB97M-V": 91.0, "PBE0-D3(BJ)": 88.8, "r²SCAN-D4": 78.0, "LC-ωPBE-D3(BJ)": 96.0, "ωB97M-V in C-PCM": 98.7}, "energy_without_thermal_terms_by_ωB97M-V_kJ_per_mol": 11.0, "centre": "Si2", "centre's_charge": 1.55, "centre's_neighbours": [{"atoms": "Si2–N5", "group": "NH₂(Si), which leaves", "length_ang": 2.034, "bond_order": 0.43, "charge": -1.03, "hydrogen_bonds_accepted": 0}, {"atoms": "Si2–C1", "group": "CH₃", "length_ang": 1.894, "bond_order": 0.8, "charge": -0.89, "angle_from_the_leaving_atom": 88}, {"atoms": "Si2–C3", "group": "CH₃", "length_ang": 1.885, "bond_order": 0.8, "charge": -0.89, "angle_from_the_leaving_atom": 93}, {"atoms": "Si2–N4", "group": "NH₂", "length_ang": 1.764, "bond_order": 0.77, "charge": -0.98, "hydrogen_bonds_accepted": 1, "angle_from_the_leaving_atom": 88}, {"atoms": "Si2–O7", "group": "O(O)", "length_ang": 1.881, "bond_order": 0.45, "charge": -0.55, "hydrogen_bonds_accepted": 1, "angle_from_the_leaving_atom": 170}], "other_changing_bonds": [{"atoms": "N5–H28", "length_ang": 1.234, "bond_order": 0.5}, {"atoms": "O10–H28", "length_ang": 1.307, "bond_order": 0.36}]}, {"point": "the products' complex", "molecules": "SiC₂H₈NO₂⁻ + SiH₅N + 3 H₂O", "free_energy_at_25_C_kJ_per_mol": {"ωB97M-V": 10.0, "PBE0-D3(BJ)": 12.3, "r²SCAN-D4": 3.1, "LC-ωPBE-D3(BJ)": 18.2, "ωB97M-V in C-PCM": 13.4}, "energy_without_thermal_terms_by_ωB97M-V_kJ_per_mol": -62.1, "centre": "Si2", "centre's_charge": 1.65, "centre's_neighbours": [{"atoms": "Si2–N5", "group": "NH₂(Si), which leaves", "length_ang": 4.011, "bond_order": 0, "charge": -1.02, "hydrogen_bonds_accepted": 1}, {"atoms": "Si2–C1", "group": "CH₃", "length_ang": 1.857, "bond_order": 0.82, "charge": -0.92}, {"atoms": "Si2–C3", "group": "CH₃", "length_ang": 1.862, "bond_order": 0.82, "charge": -0.9}, {"atoms": "Si2–N4", "group": "NH₂", "length_ang": 1.738, "bond_order": 0.81, "charge": -1.02, "hydrogen_bonds_accepted": 1}, {"atoms": "Si2–O7", "group": "O(O)", "length_ang": 1.686, "bond_order": 0.69, "charge": -0.6, "hydrogen_bonds_accepted": 1}]}], "barrier": {"at_25_C_kJ_per_mol": {"ωB97M-V": 91.0, "PBE0-D3(BJ)": 88.8, "r²SCAN-D4": 78.0, "LC-ωPBE-D3(BJ)": 96.0, "ωB97M-V in C-PCM": 98.7}, "range_over_the_methods_kJ_per_mol": 20.7, "that_range_as_percent_of_ωB97M-V's_barrier": 23, "by_ωB97M-V_it_runs": "from the separate reactants to saddle 2", "its_parts_by_ωB97M-V_kJ_per_mol": {"energy_in_a_vacuum": -24.6, "the_continuum": 35.7, "zero_point_energy": 12.3, "thermal_enthalpy": -8.8, "minus_T_times_entropy": 76.4}, "the_same_rise_by_the_structures'_B3LYP-D4_kJ_per_mol": 104.3}, "rates": [{"celsius": 25, "barrier_by_ωB97M-V_kJ_per_mol": 91.0, "log10_of_the_rate_per_second_with_1_mol_per_L_of_etchant": {"ωB97M-V": -3.1, "PBE0-D3(BJ)": -2.8, "r²SCAN-D4": -0.9, "LC-ωPBE-D3(BJ)": -4.0, "ωB97M-V in C-PCM": -4.5}, "log10_of_the_dilute_rate_constant_from_the_separate_reactants_by_ωB97M-V_L_per_mol_s": -3.1}, {"celsius": 80, "barrier_by_ωB97M-V_kJ_per_mol": 104.2, "log10_of_the_rate_per_second_with_1_mol_per_L_of_etchant": {"ωB97M-V": -2.5, "PBE0-D3(BJ)": -2.2, "r²SCAN-D4": -0.6, "LC-ωPBE-D3(BJ)": -3.3, "ωB97M-V in C-PCM": -3.7}}], "another_path": {"mechanism": "associative: the centre takes a new group, and the bond breaks afterwards", "points": ["the reactants' complex", "saddle 1", "intermediate 1", {"point": "saddle 3", "what": "Between the two ends of its descents, H25 moves from O9 to N4.", "unstable_mode_per_cm": "888i", "that_mode_mostly_changes": ["N4–H25", "O9–H25"], "free_energy_at_25_C_kJ_per_mol": {"ωB97M-V": 69.9, "PBE0-D3(BJ)": 68.9, "r²SCAN-D4": 58.9, "LC-ωPBE-D3(BJ)": 75.3, "ωB97M-V in C-PCM": 74.8}, "energy_without_thermal_terms_by_ωB97M-V_kJ_per_mol": -7.7, "centre": "Si2", "centre's_charge": 1.56, "centre's_neighbours": [{"atoms": "Si2–N5", "group": "NH(Si), which leaves", "length_ang": 1.784, "bond_order": 0.72, "charge": -1.14, "hydrogen_bonds_accepted": 1}, {"atoms": "Si2–C1", "group": "CH₃", "length_ang": 1.891, "bond_order": 0.8, "charge": -0.88, "angle_from_the_leaving_atom": 123}, {"atoms": "Si2–C3", "group": "CH₃", "length_ang": 1.894, "bond_order": 0.78, "charge": -0.89, "angle_from_the_leaving_atom": 118}, {"atoms": "Si2–N4", "group": "NH₂", "length_ang": 1.918, "bond_order": 0.52, "charge": -0.91, "hydrogen_bonds_accepted": 1, "angle_from_the_leaving_atom": 90}, {"atoms": "Si2–O7", "group": "O(O)", "length_ang": 1.926, "bond_order": 0.41, "charge": -0.58, "hydrogen_bonds_accepted": 0, "angle_from_the_leaving_atom": 86}], "other_changing_bonds": [{"atoms": "N4–H25", "length_ang": 1.353, "bond_order": 0.4}, {"atoms": "O9–H25", "length_ang": 1.174, "bond_order": 0.47}]}, {"point": "intermediate 2", "what": "an adduct", "molecules": "Si₂C₂H₁₄N₂O₂ + OH⁻ + 2 H₂O", "free_energy_at_25_C_kJ_per_mol": {"ωB97M-V": 42.0, "PBE0-D3(BJ)": 45.8, "r²SCAN-D4": 35.5, "LC-ωPBE-D3(BJ)": 47.4, "ωB97M-V in C-PCM": 48.8}, "energy_without_thermal_terms_by_ωB97M-V_kJ_per_mol": -39.2, "centre": "Si2", "centre's_charge": 1.58, "centre's_neighbours": [{"atoms": "Si2–N5", "group": "NH(Si), which leaves", "length_ang": 1.769, "bond_order": 0.74, "charge": -1.15, "hydrogen_bonds_accepted": 1}, {"atoms": "Si2–C1", "group": "CH₃", "length_ang": 1.88, "bond_order": 0.81, "charge": -0.9, "angle_from_the_leaving_atom": 119}, {"atoms": "Si2–C3", "group": "CH₃", "length_ang": 1.879, "bond_order": 0.81, "charge": -0.89, "angle_from_the_leaving_atom": 121}, {"atoms": "Si2–N4", "group": "NH₃", "length_ang": 2.225, "bond_order": 0.29, "charge": -0.78, "hydrogen_bonds_accepted": 0, "angle_from_the_leaving_atom": 85}, {"atoms": "Si2–O7", "group": "O(O)", "length_ang": 1.776, "bond_order": 0.55, "charge": -0.59, "hydrogen_bonds_accepted": 0, "angle_from_the_leaving_atom": 86}], "imaginary_modes_counted_as_real_per_cm": ["20i"]}, {"point": "saddle 4", "what": "Between the two ends of its descents, H24 moves from O8 to N5.", "unstable_mode_per_cm": "903i", "that_mode_mostly_changes": ["O8–H24", "N5–H24"], "free_energy_at_25_C_kJ_per_mol": {"ωB97M-V": 86.0, "PBE0-D3(BJ)": 77.3, "r²SCAN-D4": 65.2, "LC-ωPBE-D3(BJ)": 84.4, "ωB97M-V in C-PCM": 100.0}, "energy_without_thermal_terms_by_ωB97M-V_kJ_per_mol": 9.9, "note": "By ωB97M-V, with the thermal terms, it lies under a neighbouring minimum, and so is no barrier from that side.", "centre": "Si2", "centre's_charge": 1.57, "centre's_neighbours": [{"atoms": "Si2–N5", "group": "NH₂(Si), which leaves", "length_ang": 1.905, "bond_order": 0.54, "charge": -1.07, "hydrogen_bonds_accepted": 0}, {"atoms": "Si2–C1", "group": "CH₃", "length_ang": 1.875, "bond_order": 0.81, "charge": -0.9, "angle_from_the_leaving_atom": 97}, {"atoms": "Si2–C3", "group": "CH₃", "length_ang": 1.877, "bond_order": 0.81, "charge": -0.9, "angle_from_the_leaving_atom": 98}, {"atoms": "Si2–N4", "group": "NH₃", "length_ang": 2.106, "bond_order": 0.36, "charge": -0.76, "hydrogen_bonds_accepted": 0, "angle_from_the_leaving_atom": 167}, {"atoms": "Si2–O7", "group": "O(O)", "length_ang": 1.733, "bond_order": 0.69, "charge": -0.59, "hydrogen_bonds_accepted": 0, "angle_from_the_leaving_atom": 89}], "other_changing_bonds": [{"atoms": "N5–H24", "length_ang": 1.238, "bond_order": 0.47}, {"atoms": "O8–H24", "length_ang": 1.26, "bond_order": 0.38}]}, {"point": "intermediate 3", "what": "an adduct", "molecules": "Si₂C₂H₁₄N₂O₂ + OH⁻ + 2 H₂O", "free_energy_at_25_C_kJ_per_mol": {"ωB97M-V": 93.2, "PBE0-D3(BJ)": 88.5, "r²SCAN-D4": 78.4, "LC-ωPBE-D3(BJ)": 93.6, "ωB97M-V in C-PCM": 112.2}, "energy_without_thermal_terms_by_ωB97M-V_kJ_per_mol": 6.7, "centre": "Si2", "centre's_charge": 1.58, "centre's_neighbours": [{"atoms": "Si2–N5", "group": "NH₂(Si), which leaves", "length_ang": 1.951, "bond_order": 0.48, "charge": -1.0, "hydrogen_bonds_accepted": 0}, {"atoms": "Si2–C1", "group": "CH₃", "length_ang": 1.878, "bond_order": 0.81, "charge": -0.9, "angle_from_the_leaving_atom": 94}, {"atoms": "Si2–C3", "group": "CH₃", "length_ang": 1.875, "bond_order": 0.81, "charge": -0.9, "angle_from_the_leaving_atom": 97}, {"atoms": "Si2–N4", "group": "NH₃", "length_ang": 2.081, "bond_order": 0.37, "charge": -0.76, "hydrogen_bonds_accepted": 0, "angle_from_the_leaving_atom": 169}, {"atoms": "Si2–O7", "group": "O(O)", "length_ang": 1.711, "bond_order": 0.72, "charge": -0.6, "hydrogen_bonds_accepted": 0, "angle_from_the_leaving_atom": 91}]}, {"point": "saddle 5", "what": "Between the two ends of its descents, Si2–N5 breaks and H30 moves from N4 to O11.", "unstable_mode_per_cm": "117i", "that_mode_mostly_changes": ["Si2–N5"], "free_energy_at_25_C_kJ_per_mol": {"ωB97M-V": 95.5, "PBE0-D3(BJ)": 93.7, "r²SCAN-D4": 83.9, "LC-ωPBE-D3(BJ)": 100.0, "ωB97M-V in C-PCM": 109.5}, "energy_without_thermal_terms_by_ωB97M-V_kJ_per_mol": 15.0, "centre": "Si2", "centre's_charge": 1.61, "centre's_neighbours": [{"atoms": "Si2–N5", "group": "NH₂(Si), which leaves", "length_ang": 2.437, "bond_order": 0.2, "charge": -0.99, "hydrogen_bonds_accepted": 0}, {"atoms": "Si2–C1", "group": "CH₃", "length_ang": 1.867, "bond_order": 0.84, "charge": -0.9, "angle_from_the_leaving_atom": 86}, {"atoms": "Si2–C3", "group": "CH₃", "length_ang": 1.862, "bond_order": 0.84, "charge": -0.9, "angle_from_the_leaving_atom": 84}, {"atoms": "Si2–N4", "group": "NH₃", "length_ang": 1.894, "bond_order": 0.54, "charge": -0.8, "hydrogen_bonds_accepted": 0, "angle_from_the_leaving_atom": 172}, {"atoms": "Si2–O7", "group": "O(O)", "length_ang": 1.685, "bond_order": 0.74, "charge": -0.61, "hydrogen_bonds_accepted": 0, "angle_from_the_leaving_atom": 82}], "other_changing_bonds": [{"atoms": "N4–H30", "length_ang": 1.103, "bond_order": 0.66}, {"atoms": "O11–H30", "length_ang": 1.533, "bond_order": 0.21}]}, "the products' complex"], "barrier_at_25_C_kJ_per_mol": {"ωB97M-V": 95.5, "PBE0-D3(BJ)": 93.7, "r²SCAN-D4": 83.9, "LC-ωPBE-D3(BJ)": 100.0, "ωB97M-V in C-PCM": 112.2}}, "net_reaction": {"about": "That bond's reaction with the neutral reagent, between separate molecules in the continuum with no explicit water, each at 1 mol/L but for water, which is pure. Against eight measured equilibria, ωB97M-V's net reactions are 28 kJ/mol (109%) too favourable for the four in which HF replaces a borate's OH, and 6 (47%) off on average for the rest.", "smiles": "C[Si](C)(N)N[SiH3] + OO >> C[Si](C)(N)OO + N[SiH3]", "free_energy_at_25_C_kJ_per_mol": {"ωB97M-V": -30.5, "PBE0-D3(BJ)": -25.0, "r²SCAN-D4": -33.9, "LC-ωPBE-D3(BJ)": -23.8, "CCSD(T)": -29.4, "ωB97M-V in C-PCM": -33.0}, "energy_without_thermal_terms_by_ωB97M-V_kJ_per_mol": -28.7}, "other_saddles_or_held_points": {"about": "These are the structures' own B3LYP-D4 energies, with no thermal terms, above the reactants' complex. None is on the paths above.", "list": [{"between": ["the reactants' complex", "an adduct"], "is_a_saddle": true, "energy_kJ_per_mol": 67.7, "changing_bonds_ang": ["Si–O 2.34"]}, {"between": ["the products' complex", "an adduct"], "is_a_saddle": true, "energy_kJ_per_mol": 68.6, "changing_bonds_ang": ["Si–N 2.15", "Si–N 2.42"]}, {"between": ["an adduct", "an adduct"], "is_a_saddle": true, "energy_kJ_per_mol": 70.0, "changing_bonds_ang": ["N–H 1.30", "O–H 1.21"]}, {"between": ["an adduct", "an adduct"], "is_a_saddle": true, "energy_kJ_per_mol": 74.0, "changing_bonds_ang": ["N–H 1.28", "O–H 1.21"]}, {"between": ["an adduct", "a side reaction's product"], "is_a_saddle": true, "energy_kJ_per_mol": 77.6, "changing_bonds_ang": ["Si–N 2.04", "Si–O 2.51"]}]}, "starts_in_the_search": 9614, "series": ["Si–NHSiH₃, with NH₂ or CH₃ on the centre, in which what changes is the number of CH₃ groups on the centre", "Si(CH₃)₂(NH₂)–NHSiH₃ with each etchant"], "structures_ang": {"the separate cluster": ["C 0.897 -0.432 -1.919", "Si -0.226 0.006 -0.495", "C -1.504 1.267 -0.995", "N -1.025 -1.435 0.025", "N 0.718 0.642 0.831", "Si 0.964 -0.075 2.375", "H 0.323 -0.764 -2.800", "H 1.501 0.442 -2.215", "H 1.592 -1.239 -1.634", "H -2.058 0.946 -1.892", "H -2.231 1.432 -0.182", "H -1.025 2.236 -1.218", "H -0.502 -2.303 0.130", "H -1.777 -1.390 0.711", "H 1.195 1.532 0.678", "H 1.566 -1.434 2.292", "H 1.887 0.795 3.150", "H -0.295 -0.225 3.157"], "the reactants' complex": ["C -2.508 0.706 0.807", "Si -1.383 -0.645 0.192", "C -2.341 -2.188 -0.239", "N -0.210 -0.908 1.468", "N -0.505 -0.150 -1.226", "Si -0.755 -0.634 -2.866", "O 2.304 1.495 0.947", "O 1.449 1.254 2.112", "O 2.388 -0.698 -0.582", "O 0.653 2.591 -0.741", "O 4.742 1.257 1.867", "H -2.983 0.425 1.762", "H -1.945 1.639 0.967", "H -3.308 0.909 0.076", "H -3.072 -2.005 -1.045", "H -1.670 -3.001 -0.561", "H -2.898 -2.540 0.645", "H -0.619 -1.086 2.388", "H 0.477 -1.643 1.289", "H -0.119 0.805 -1.139", "H 0.253 0.052 -3.713", "H -0.590 -2.102 -3.003", "H -2.104 -0.297 -3.401", "H 0.864 0.495 1.827", "H 1.458 -0.717 -0.881", "H 2.394 0.098 0.027", "H 1.308 2.204 -0.067", "H -0.029 3.027 -0.210", "H 3.798 1.343 1.513", "H 4.950 0.315 1.788"], "saddle 1": ["C -0.676 -1.544 1.128", "Si -0.235 -0.583 -0.419", "C -0.846 -1.296 -2.044", "N -0.094 1.168 -0.332", "N 1.544 -0.958 -0.468", "Si 2.683 -0.516 -1.685", "O -2.541 0.072 -0.051", "O -2.971 1.159 -0.940", "O 0.241 1.927 2.260", "O 2.553 0.290 1.949", "O -2.579 1.258 2.293", "H -0.332 -1.001 2.022", "H -0.158 -2.518 1.115", "H -1.754 -1.731 1.232", "H -0.628 -2.378 -2.066", "H -0.295 -0.842 -2.886", "H -1.922 -1.161 -2.225", "H -0.932 1.658 -0.650", "H 0.716 1.558 -0.814", "H 1.723 -1.901 -0.114", "H 2.554 -1.267 -2.968", "H 2.510 0.925 -2.005", "H 4.072 -0.733 -1.199", "H -2.999 0.729 -1.811", "H 0.416 2.880 2.274", "H 0.117 1.691 1.280", "H 2.223 -0.131 1.117", "H 1.828 0.902 2.194", "H -2.564 0.802 1.389", "H -1.654 1.542 2.424"], "intermediate 1": ["C -0.679 -1.540 1.158", "Si -0.400 -0.498 -0.400", "C -0.836 -1.263 -2.075", "N -0.058 1.243 -0.316", "N 1.444 -0.916 -0.444", "Si 2.583 -0.522 -1.667", "O -2.304 0.014 -0.094", "O -2.821 1.002 -1.035", "O 0.217 1.956 2.287", "O 2.500 0.259 1.924", "O -2.567 1.269 2.282", "H -0.173 -1.064 2.013", "H -0.221 -2.535 1.024", "H -1.735 -1.687 1.427", "H -0.488 -2.310 -2.093", "H -0.299 -0.742 -2.887", "H -1.908 -1.263 -2.328", "H -0.812 1.828 -0.675", "H 0.816 1.547 -0.742", "H 1.581 -1.880 -0.127", "H 2.419 -1.247 -2.964", "H 2.488 0.929 -1.982", "H 3.976 -0.801 -1.216", "H -3.029 0.466 -1.820", "H 0.406 2.906 2.319", "H 0.115 1.734 1.297", "H 2.136 -0.146 1.089", "H 1.798 0.884 2.197", "H -2.498 0.801 1.406", "H -1.651 1.575 2.442"], "saddle 2": ["C -0.720 -1.570 0.946", "Si -0.537 -0.347 -0.487", "C -0.679 -1.047 -2.231", "N -0.232 1.378 -0.279", "N 1.471 -0.653 -0.398", "Si 2.612 -0.060 -1.589", "O -2.378 -0.036 -0.257", "O -2.937 0.898 -1.229", "O 0.212 1.710 2.450", "O 2.275 0.084 1.897", "O -2.599 1.031 2.316", "H -0.226 -1.185 1.850", "H -0.224 -2.519 0.682", "H -1.766 -1.798 1.199", "H -0.165 -2.020 -2.300", "H -0.200 -0.377 -2.965", "H -1.724 -1.190 -2.543", "H -0.995 1.986 -0.571", "H 0.637 1.760 -0.646", "H 1.573 -1.673 -0.350", "H 2.435 -0.714 -2.910", "H 2.422 1.402 -1.749", "H 4.008 -0.304 -1.141", "H -3.288 1.604 -0.660", "H -0.010 1.712 1.478", "H 0.986 1.078 2.435", "H 2.420 -0.729 2.403", "H 1.851 -0.295 0.720", "H -2.566 0.657 1.404", "H -1.659 1.213 2.525"], "the products' complex": ["C -1.931 -1.244 0.083", "Si -1.352 0.448 -0.419", "C -0.931 0.615 -2.225", "N -2.573 1.601 0.027", "N 2.352 -1.085 -0.564", "Si 2.076 -2.176 -1.877", "O 0.127 0.806 0.306", "O 0.094 0.620 1.769", "O 1.182 -1.822 1.982", "O -1.306 2.809 2.350", "O 2.474 1.579 2.348", "H -2.803 -1.542 -0.521", "H -2.225 -1.270 1.144", "H -1.134 -1.988 -0.071", "H -0.656 1.655 -2.469", "H -1.805 0.343 -2.840", "H -0.093 -0.035 -2.520", "H -3.460 1.244 0.382", "H -2.753 2.378 -0.609", "H 3.298 -0.721 -0.445", "H 3.083 -3.263 -1.794", "H 2.171 -1.577 -3.239", "H 0.711 -2.736 -1.730", "H 1.673 -0.329 -0.412", "H 0.721 -0.934 1.967", "H 1.703 -1.782 1.149", "H -1.908 2.615 1.596", "H -0.695 2.022 2.265", "H 1.553 1.229 2.131", "H 2.406 2.538 2.238"], "saddle 3": ["C -1.129 -0.124 -1.649", "Si -0.133 -1.004 -0.303", "C 0.178 -2.866 -0.462", "N 1.522 -0.515 -1.139", "N 0.392 -0.191 1.195", "Si 0.000 -0.822 2.754", "O -1.723 -1.494 0.666", "O -2.659 -0.389 0.854", "O 1.979 1.957 -1.394", "O -0.811 2.472 1.320", "O -0.109 3.548 -1.160", "H -1.176 0.958 -1.442", "H -2.162 -0.492 -1.730", "H -0.641 -0.242 -2.630", "H 1.149 -3.120 -0.005", "H -0.592 -3.506 -0.005", "H 0.247 -3.131 -1.531", "H 1.571 -0.888 -2.091", "H 2.327 -0.922 -0.653", "H 1.318 0.236 1.155", "H -1.361 -0.432 3.221", "H 0.118 -2.298 2.892", "H 0.956 -0.218 3.725", "H -2.523 -0.154 1.790", "H 1.763 0.811 -1.253", "H 2.626 2.192 -0.713", "H -0.612 2.880 0.447", "H -0.455 1.557 1.245", "H 0.688 2.940 -1.277", "H -0.748 3.254 -1.826"], "intermediate 2": ["C -0.322 -2.692 -0.247", "Si -0.405 -0.826 -0.025", "C -0.796 0.220 -1.536", "N -2.608 -1.128 0.068", "N -0.593 -0.161 1.603", "Si 0.593 -0.312 2.861", "O 1.324 -0.464 0.156", "O 2.102 -0.908 -0.987", "O 2.969 1.324 -1.778", "O 1.333 3.175 -1.071", "O -0.352 2.740 1.078", "H -0.675 -3.191 0.671", "H 0.702 -3.038 -0.447", "H -0.967 -3.032 -1.073", "H -1.392 -0.347 -2.269", "H -1.386 1.104 -1.246", "H 0.118 0.572 -2.034", "H -2.892 -1.762 0.820", "H -2.946 -1.540 -0.806", "H -1.542 -0.125 1.972", "H -0.125 -0.103 4.149", "H 1.671 0.706 2.788", "H 1.237 -1.651 2.921", "H 2.467 0.008 -1.351", "H 3.061 1.321 -2.741", "H 1.976 2.427 -1.381", "H 0.750 3.332 -1.828", "H 0.267 2.833 0.314", "H -0.440 1.773 1.222", "H -3.128 -0.257 0.199"], "saddle 4": ["C -1.069 -0.707 -1.292", "Si -0.938 0.659 -0.014", "C -0.603 2.402 -0.626", "N -3.007 0.997 -0.221", "N 0.820 0.233 0.582", "Si 2.276 1.163 0.344", "O -1.516 0.443 1.605", "O -0.495 0.127 2.607", "O 1.516 -2.537 0.305", "O -0.408 -2.631 2.152", "O 2.468 -2.008 -2.049", "H -1.875 -0.541 -2.021", "H -0.121 -0.810 -1.841", "H -1.261 -1.670 -0.790", "H -0.412 3.074 0.227", "H -1.440 2.824 -1.202", "H 0.288 2.430 -1.274", "H -3.245 1.229 -1.189", "H -3.338 1.770 0.363", "H 1.044 -0.777 0.404", "H 2.583 1.371 -1.094", "H 3.418 0.437 0.956", "H 2.141 2.486 0.998", "H 0.432 0.185 1.756", "H 2.312 -2.661 0.843", "H 2.077 -2.205 -1.122", "H 0.309 -2.621 1.445", "H -0.487 -1.684 2.415", "H 2.092 -1.153 -2.303", "H -3.562 0.176 0.035"], "intermediate 3": ["C 0.313 2.193 0.221", "Si 0.241 0.378 0.701", "C -1.082 -0.141 1.924", "N 1.581 0.804 2.236", "N -0.715 -0.156 -0.914", "Si -2.472 -0.214 -1.074", "O 1.487 -0.742 0.356", "O 1.233 -1.837 -0.586", "O 0.241 -3.698 0.946", "O 2.159 -0.661 -2.845", "O 0.231 1.159 -3.055", "H -0.551 2.489 -0.392", "H 0.345 2.846 1.108", "H 1.223 2.390 -0.369", "H -2.020 0.410 1.739", "H -1.307 -1.214 1.814", "H -0.801 0.037 2.972", "H 1.792 -0.024 2.799", "H 1.211 1.516 2.871", "H -0.329 0.434 -1.746", "H -3.040 1.079 -0.627", "H -2.819 -0.435 -2.498", "H -3.018 -1.320 -0.257", "H -0.265 -1.092 -1.063", "H -0.600 -3.342 1.267", "H 0.620 -2.969 0.350", "H 1.465 0.062 -2.954", "H 1.865 -1.143 -2.027", "H 0.537 2.036 -2.784", "H 2.476 1.156 1.884"], "saddle 5": ["C -1.263 0.420 1.998", "Si 0.061 0.458 0.682", "C 0.466 2.061 -0.172", "N 1.566 0.340 1.825", "N -1.758 0.346 -0.937", "Si -3.186 -0.611 -0.642", "O 0.476 -0.998 -0.060", "O 0.483 -1.021 -1.529", "O -0.793 -3.251 -2.005", "O 2.989 -0.110 -1.966", "O 3.798 0.630 0.456", "H -2.107 1.076 1.739", "H -1.652 -0.604 2.119", "H -0.862 0.740 2.973", "H 0.736 1.879 -1.224", "H -0.403 2.737 -0.158", "H 1.313 2.572 0.312", "H 1.595 -0.554 2.326", "H 1.562 1.067 2.548", "H -1.948 1.291 -1.277", "H -4.116 0.176 0.202", "H -3.904 -0.997 -1.887", "H -2.788 -1.851 0.064", "H -1.064 -0.108 -1.563", "H -0.295 -2.390 -1.811", "H -1.269 -3.452 -1.187", "H 3.305 0.158 -1.048", "H 2.065 -0.455 -1.830", "H 4.476 0.020 0.781", "H 2.516 0.434 1.272"]}, "run_times": ["search by a learned potential (OrbMol-v2) plus a model of solvation (30 atoms): 981 s on 32 vCPUs (AMD EPYC).", "convergence of saddles, with the descents to their ends, by B3LYP-D4 in C-PCM water, in PySCF, 10 runs (30 atoms): 289 to 1,181 s each on 8 vCPUs (AMD EPYC, Intel Xeon).", "relaxation of the lowest candidates by B3LYP-D4 in C-PCM water, in PySCF, 5 runs (30 atoms): 420 to 1,840 s each on 8 vCPUs (AMD EPYC, Intel Xeon).", "vibrations by B3LYP-D4 in C-PCM water, in PySCF, 11 runs (18 to 30 atoms): 185 to 1,498 s each on 16 vCPUs (AMD EPYC, Intel Xeon).", "def2-TZVPD single points in PySCF, in four functionals in SMD water, and in ωB97M-V also in C-PCM and a vacuum, 15 runs (4 to 30 atoms): 22 to 1,533 s each on 4 vCPUs (AMD EPYC, Intel Xeon).", "search by a learned potential (OrbMol-v2) plus a model of solvation, 3 runs (12 to 18 atoms): 178 to 329 s each on 16 vCPUs (AMD EPYC).", "relaxation of the lowest candidates by B3LYP-D4 in C-PCM water, in PySCF, 5 runs (4 to 18 atoms): 19 to 250 s each on 4 vCPUs (AMD EPYC, Intel Xeon).", "vibrations by B3LYP-D4 in C-PCM water, in PySCF, 4 runs (4 to 15 atoms): 13 to 436 s each on 4 vCPUs (AMD EPYC).", "search by a learned potential (OrbMol-v2) plus a model of solvation, 2 runs (4 to 7 atoms): 22 to 60 s each on 4 vCPUs (AMD EPYC)."]}